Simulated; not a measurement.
{"formula": "Re2C", "space_group": "P6_3/mmc", "property": "relaxed structure and formation energy", "method": {"name": "r²SCAN", "program": "our DFT code", "known_error": "On alloys and other crystals with few anions or none in our tests, it missed measured formation enthalpies by 0.05 eV per atom and volumes by 1.5% on average. Its competing phases and elements may have used any of our builds. Put on one zero, their energies agreed within 0.13 meV per atom in nine of ten, but about one magnetic run in fifty ended in another state."}, "notes": ["A learned potential took the relaxation's first steps, and DFT finished it. No distortion of lower symmetry was looked for, except any that an order of spins or orbitals brings, so the crystal may be unstable against one.", "The values with spin–orbit coupling rest on a further run, with no atom moved. All the others leave it out. In our tests on six compounds, our DFT code and VASP differed by 0.01 eV per atom on average in the coupling's effect on the formation energy.", "The hull is built from a list of measured and predicted phases of these elements, in the same method. Most of those were relaxed by a learned potential and then loosely by DFT, which in a few left the potential's cell as it was.", "In our tests the cohesive energies of 22 transition metals missed by 0.4 eV per atom on average, and a compound carries its elements' errors in proportion.", "The states at the Fermi level are averaged over about 0.1 eV.", "The formation energy is relative to hcp Re and graphite.", "Our list of phases has no other structure of this formula, so none was compared."], "structure": {"cell": {"a": 2.846, "c": 9.848}, "sites": [["Re", "4f", "1/3", "2/3", 0.6083], ["C", "2c", "1/3", "2/3", 0.25]], "relaxed_in": "r²SCAN", "before_relaxation": {"source": "a calculated one from the Materials Project", "space_group": "P6_3/mmc", "cell": {"a": 2.856, "c": 9.863}, "sites": [["Re", "4f", "1/3", "2/3", 0.6083], ["C", "2c", "1/3", "2/3", 0.25]]}}, "values": {"formation_energy_eV_per_atom": -0.085, "energy_above_hull_meV_per_atom": 0, "cohesive_energy_eV_per_atom": 7.65, "band_gap_eV": 0.0, "states_at_fermi_level_per_eV_per_atom": 0.24, "unenhanced_sommerfeld_coefficient_mJ_per_K2_per_mol_of_atoms": 0.56, "density_g_per_cm3": 18.48, "volume_Å3_per_atom": 11.51, "magnetic_order": "none", "formation_energy_with_spin_orbit_eV_per_atom": -0.052, "band_gap_with_spin_orbit_eV": 0.0, "states_at_fermi_level_with_spin_orbit_per_eV_per_atom": 0.25, "dimensions_of_bonding": 3, "is_polar": false, "nearest_neighbours_Å": {"Re–C": 2.16}, "neighbours": {"Re": "3 C at 2.16 Å and 10 Re (3 at 2.69, 1 at 2.79 and 6 at 2.85 Å)", "C": "6 Re at 2.16 Å [CRe₆ trigonal prism]"}, "lowest_mixture_of_other_formulas": [{"formula": "Re3C", "space_group": "P-6m2", "share_of_atoms": 0.889, "formation_energy_eV_per_atom": -0.062, "structure_is_from": "OQMD"}, {"formula": "C", "share_of_atoms": 0.111}], "energy_above_that_mixture_meV_per_atom": -30}, "measured": ["The measured bulk modulus is 375 ± 15 GPa, by x-ray diffraction under compression, on a single crystal (Khandarkhaeva et al., arXiv:2002.01221, 2020).", "The measured slope of the bulk modulus with pressure is 5, by x-ray diffraction under compression, on a single crystal (Khandarkhaeva et al., arXiv:2002.01221, 2020).", "The measured hardness is 17.5 GPa, a Vickers hardness (quoted by Zhao et al., arXiv:2305.19991, 2023)."], "notes_on_the_results": {"notes": ["Through its 3 C, Re shares a face with 1 Re, and corners with 12 Re (Re–C–Re 83 to 135°).", "The relaxed crystal is itself among the listed phases, one from the Materials Project, and the Materials Project or the COD lists a sample in its space group.", "No lower state came from starting with parallel spins."]}, "run_times": {"relaxation_and_ground_state": ["Our DFT code, r²SCAN single point, 5 runs (6 atoms): from 4 s (192 k-points, spin-polarised) to 11 s (576 k-points, spin-polarised, light settings) on 4 vCPUs, summing to 34 s.", "Our DFT code, r²SCAN relaxation, 2 runs (6 atoms): 6 s (676 k-points, 6 steps) and 7 s (1,445 k-points, 4 steps) on 4 vCPUs.", "Our DFT code, r²SCAN single point with band energies (6 atoms, 784 k-points, bands at 248 k-points): 14 s on 4 vCPUs (Intel Xeon Platinum 8488C).", "Our DFT code, r²SCAN single point with density of states (6 atoms, 300 k-points, 2,400-point k-mesh for the density of states): 9 s on 4 vCPUs (Intel Xeon Platinum 8259CL).", "Our DFT code, r²SCAN+SOC single point with density of states (6 atoms, 300 k-points, 2,400-point k-mesh for the density of states): 6 s on 16 vCPUs (AMD EPYC).", "Together these used 6.3 vCPU-minutes."]}}